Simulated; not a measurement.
{"material": "Ta on Ga₂AsSb(001)", "family": "semiconductors under one contact", "design": {"semiconductor": "Ga2AsSb", "face": "(001)", "contact": "Ta"}, "name": "Ta on Ga₂AsSb(001)", "semiconductor": "Ga2AsSb", "semiconductor_face": "(001)", "contact": "Ta", "contact_structure": "bcc", "contact_space_group": "Im-3m", "spin": "none, so any magnetic order is left out", "terminating_element": null, "segregated_element": null, "method": "Periodic cells of alternating semiconductor and contact, each with two interfaces and its own orientation of the contact, which takes the strain. The learned potential PET-MAD chose each cell's endings and arrangement. Our DFT code then relaxed all but the semiconductor's middle in r²SCAN (PAW, 480 eV). A barrier joins r²SCAN's Fermi level to the bulk's HSE06 band edges through the electrostatic potential in that middle, with spin–orbit coupling in the valence edge. It and the interface energy are means of the cell's two interfaces. The interface energy is against the bulk semiconductor and the strained contact, whose strain energy is the learned potential's, at the chemical potentials given, which are in the middle of any range that is left free, and against the pure element for any added atoms. That with no reservoir has each cell at the potentials that favour it least, of those that the two crystals allow with the difference between the two mixed elements held as given. A relaxation has settled once its forces are under 0.12 eV/Å and the next step promises under 0.03 eV, or once they are under 0.35 eV/Å and two steps have gained under 0.03 eV.", "check_against_measurements": {"summary": "The calculated electron barriers were compared with 84 published values, for cleanly laid metals and a few silicides on 16 semiconductors, and their difference between two semiconductors under one contact was 0.42 eV off (root mean square), or 0.38 eV without two partly finished cases. Diamond, SiC, GaN and ZnO were then set aside, as their barriers had been 0.6 to 1.2 eV off in separate checks of changing the contact, and on the other eleven it was 0.30 eV off, against 0.58 eV for predicting none, with barriers that were 0.16 eV too low on average, and nearly 0.4 eV on ZnS, ZnTe and CdTe. The difference between two contacts on one III–V crystal was worse than predicting none, and so was that between two nitrides or other such compounds on Si or Ge. On Ge, counting a later comparison, six of the seven contacts that were calculated under 0.35 eV measure 0.49 to 0.60. The ordered alloys, InAs, GaSb, AlSb, AlP, BP, BAs, BeTe, CdSe, the polar faces of CdS, compound contacts on any of these but Si and Ge, hole barriers, interface energies and the effect of changing the face are unchecked.", "properties": {"electron barrier": {"bar": "missed, with an error in a change of 0.42 eV, against a bar of 0.40 and 1.50 for predicting no change, once two partly finished cases are counted", "least_change_taken_as_resolved": "0.45 eV"}}, "failed": {"a barrier's change between two contacts on one III–V crystal": "an error in a change of 0.22 eV, against a bar of 0.40 and 0.17 for predicting no change", "a barrier's change between two nitrides or other such compounds on Si or Ge": "an error in a change of 0.36 eV, against a bar of 0.40 and 0.26 for predicting no change"}}, "notes": ["with one cell, the barrier is that of the arrangement found, and another search could give a different one", "arsenic's chemical potential is against its layers as r²SCAN relaxed them, which lie much further apart than in grey arsenic", "every interface is clean and at 0 K; the search lets the outer 3 to 4 Å of each crystal mix, which for a reactive metal can take up most or all of the contact, as that may be only 11 Å thick", "the search is short and can miss the lowest arrangement, and the barriers have no image lowering or band bending", "the k-mesh is shifted to leave out the zone's centre, so states at a band's very edge aren't sampled; a negative barrier means that the Fermi level lies in the band, and its size is rough", "VASP supplied the band edges' small steps from the k-mesh to the true extrema, and the spin–orbit shift", "the two mixed elements' chemical potentials differ as the energies of formation of GaAs and GaSb do, or as nearly as the contact allows", "Ga₂AsSb is an ordered crystal, which stands for the alloy with equal parts", "a parent compound's calculated gap is 0.2 to 0.4 eV too narrow, so this crystal's is probably narrower than the real alloy's"], "caution": "Some of these results are doubtful; see the notes after them.", "electron_barrier_eV": 0.22, "hole_barrier_eV": 0.19, "hse06_band_gap_eV": 0.41, "interface_energy_J_per_m2": 0.28, "interface_energy_with_no_reservoir_J_per_m2": 0.39, "values_are": "means over the cells", "cells_without_a_result": 0, "barrier_standard_error_eV": 0.14, "barrier_standard_error_is": "from the 0.14 eV by which such a contact's cells usually scatter", "chemical_potentials_against_the_elements_eV": {"Ga": -0.2, "As": -0.63, "Sb": -0.2, "Ta": 0.0}, "cells": [{"contact_face": "(100)", "contact_strains_percent": [-0.1, -0.1], "area_angstrom2": 87.2, "formula": "As26Ga40Sb20Ta65", "electron_barrier_eV": 0.22, "hole_barrier_eV": 0.19, "interface_energy_J_per_m2": 0.28, "k_mesh": [4, 4, 1], "largest_force_eV_per_angstrom": 0.109, "relaxation_settled": true, "thickest_mixed_layer_angstrom": 0.5, "contact_atoms": 65, "contact_atoms_over_3.6_angstrom_from_the_semiconductors": 34, "structure_from_the_learned_potential": {"lattice_angstrom": [[4.176, 8.351, 0.0], [-8.351, 4.176, 0.0], [-1.31, 0.592, 38.033]], "species": ["Ta", "Ta", "Ta", "Ta", "Ta", "Ta", "Ta", "Ta", "Ta", "Ta", "Ta", "Ta", "Ta", "Ta", "Ta", "Ta", "As", "As", "As", "As", "As", "Ga", "Ta", "Ga", "Ga", "Ga", "Sb", "Sb", "Sb", "Sb", "Sb", "Ga", "Ga", "Ga", "Ga", "Ga", "As", "As", "As", "As", "As", "Ga", "Ga", "Ga", "Ga", "Ga", "Sb", "Sb", "Sb", "Sb", "Sb", "Ga", "Ga", "Ga", "Ga", "Ga", "As", "As", "As", "As", "As", "Ga", "Ga", "Ga", "Ga", "Ga", "Sb", "Sb", "Sb", "Sb", "Sb", "Ga", "Ga", "Ga", "Ga", "Ga", "As", "As", "As", "As", "As", "Ga", "Ga", "Ga", "Ga", "Ga", "Sb", "Sb", "Sb", "Sb", "Sb", "Ga", "Ga", "Ga", "Ga", "Ga", "As", "Ga", "As", "As", "As", "As", "As", "Ta", "Ta", "Ta", "Ta", "Ta", "Ta", "Ta", "Ta", "Ta", "Ta", "Ta", "Ta", "Ta", "Ta", "Ta", "Ta", "Ta", "Ta", "Ta", "Ta", "Ta", "Ta", "Ta", "Ta", "Ta", "Ta", "Ta", "Ta", "Ta", "Ta", "Ta", "Ta", "Ta", "Ta", "Ta", "Ta", "Ta", "Ta", "Ta", "Ta", "Ta", "Ta", "Ta", "Ta", "Ta", "Ta", "Ta", "Ta"], "cartesian_positions_angstrom": [[-5.18, 7.45, -16.027], [-1.054, 5.38, -16.022], [-4.168, 4.348, -16.009], [-3.085, 11.634, -16.009], [2.107, 6.386, -15.992], [1.039, 9.551, -15.979], [-2.052, 8.506, -15.968], [0.001, 2.207, -15.947], [1.061, 4.292, -14.435], [3.098, 8.412, -14.392], [-4.141, 9.541, -14.391], [-2.115, 3.277, -14.389], [0.07, 7.473, -14.338], [-6.246, 5.414, -14.32], [-0.99, 10.606, -14.302], [-3.112, 6.446, -14.265], [-0.921, 5.298, -13.244], [-3.177, 11.693, -13.206], [-4.155, 4.346, -13.202], [-5.276, 7.592, -13.133], [-2.01, 8.517, -13.091], [-0.168, 2.154, -12.876], [2.084, 6.322, -12.736], [1.301, 9.423, -12.754], [-2.165, 6.542, -11.313], [-2.181, 10.307, -11.239], [-3.891, 2.051, -10.329], [0.324, 6.359, -10.29], [0.548, 2.104, -10.256], [-4.586, 10.362, -10.24], [-4.681, 6.31, -10.238], [4.164, 8.337, -8.738], [0.063, 4.218, -8.725], [-4.166, 4.217, -8.704], [0.064, 8.383, -8.636], [-4.298, 8.321, -8.58], [-6.268, 4.104, -7.32], [2.035, 4.186, -7.179], [2.128, 8.405, -7.262], [-2.059, 4.203, -7.359], [-2.1, 8.345, -7.34], [-2.092, 10.403, -5.918], [-6.271, 6.212, -5.91], [2.09, 6.306, -5.884], [-2.081, 2.14, -5.917], [-2.085, 6.273, -5.939], [-4.176, 2.088, -4.326], [-4.176, 6.264, -4.326], [-4.176, 10.439, -4.326], [0.0, 2.088, -4.326], [0.0, 6.264, -4.326], [-4.176, 4.176, -2.748], [-4.176, 8.351, -2.748], [0.0, 0.0, -2.748], [0.0, 4.176, -2.748], [0.0, 8.351, -2.748], [-6.264, 4.176, -1.374], [2.088, 4.176, -1.374], [2.088, 8.351, -1.374], [-2.088, 4.176, -1.374], [-2.088, 8.351, -1.374], [-2.088, 10.439, 0.0], [-6.264, 6.264, 0.0], [2.088, 6.264, 0.0], [-2.088, 2.088, 0.0], [-2.088, 6.264, 0.0], [-4.176, 2.088, 1.579], [-4.176, 6.264, 1.579], [-4.176, 10.439, 1.579], [0.0, 2.088, 1.579], [0.0, 6.264, 1.579], [-4.176, 4.176, 3.158], [-4.176, 8.351, 3.158], [0.0, 0.0, 3.158], [0.0, 4.176, 3.158], [0.0, 8.351, 3.158], [-6.264, 4.176, 4.531], [2.088, 4.176, 4.531], [2.088, 8.351, 4.531], [-2.088, 4.176, 4.531], [-2.088, 8.351, 4.531], [-2.035, 10.437, 5.956], [-6.278, 6.223, 5.905], [2.132, 6.289, 5.851], [-2.154, 2.099, 5.951], [-2.133, 6.272, 5.903], [0.041, 6.288, 7.397], [-4.187, 10.368, 7.492], [-0.028, 1.989, 7.505], [-4.203, 6.125, 7.524], [-4.176, 2.304, 7.695], [0.819, 4.161, 8.709], [-5.037, 8.288, 8.872], [0.169, 8.377, 8.984], [4.079, 8.233, 9.201], [-4.205, 4.388, 9.631], [1.792, 9.161, 10.872], [-4.362, 6.982, 10.907], [-0.348, 4.857, 10.905], [-2.28, 11.182, 10.916], [-1.424, 8.003, 10.928], [2.833, 6.008, 10.989], [-7.453, 5.997, 11.038], [3.933, 8.092, 11.988], [0.736, 7.005, 12.063], [-5.367, 4.875, 12.087], [-3.407, 9.14, 12.093], [1.834, 3.9, 12.118], [-2.351, 5.867, 12.139], [-1.312, 2.797, 12.154], [-0.257, 10.144, 12.171], [-4.425, 7.023, 13.742], [-1.305, 8.045, 13.751], [-2.35, 11.189, 13.758], [-0.239, 4.903, 13.767], [-3.369, 3.828, 13.769], [1.833, 9.071, 13.77], [0.812, 1.784, 13.786], [2.86, 5.997, 13.783], [0.779, 7.007, 15.392], [1.84, 3.876, 15.4], [-3.385, 9.097, 15.389], [-2.338, 5.957, 15.386], [-1.289, 2.814, 15.4], [3.927, 8.053, 15.403], [-5.46, 4.916, 15.403], [-0.258, 10.121, 15.397], [-1.3, 8.046, 17.063], [-0.253, 4.914, 17.072], [2.883, 5.964, 17.065], [-4.422, 7.006, 17.062], [-3.38, 3.868, 17.081], [1.838, 9.088, 17.072], [0.798, 1.783, 17.064], [-2.338, 11.181, 17.068], [-3.376, 9.094, 18.729], [-2.342, 5.961, 18.728], [0.793, 7.002, 18.724], [1.843, 3.869, 18.726], [-5.47, 4.92, 18.734], [-0.254, 10.133, 18.72], [-1.294, 2.822, 18.726], [3.932, 8.049, 18.735], [2.894, 5.959, 20.384], [-4.417, 7.016, 20.396], [-1.291, 8.05, 20.394], [-0.257, 4.906, 20.385], [0.782, 1.789, 20.401], [-2.334, 11.179, 20.401], [-3.382, 3.86, 20.398], [1.835, 9.084, 20.387]]}, "structure_relaxed_in_r2scan": {"lattice_angstrom": [[4.176, 8.351, 0.0], [-8.351, 4.176, 0.0], [-1.417, 0.563, 37.982]], "species": ["Ta", "Ta", "Ta", "Ta", "Ta", "Ta", "Ta", "Ta", "Ta", "Ta", "Ta", "Ta", "Ta", "Ta", "Ta", "Ta", "As", "As", "As", "As", "As", "Ga", "Ta", "Ga", "Ga", "Ga", "Sb", "Sb", "Sb", "Sb", "Sb", "Ga", "Ga", "Ga", "Ga", "Ga", "As", "As", "As", "As", "As", "Ga", "Ga", "Ga", "Ga", "Ga", "Sb", "Sb", "Sb", "Sb", "Sb", "Ga", "Ga", "Ga", "Ga", "Ga", "As", "As", "As", "As", "As", "Ga", "Ga", "Ga", "Ga", "Ga", "Sb", "Sb", "Sb", "Sb", "Sb", "Ga", "Ga", "Ga", "Ga", "Ga", "As", "As", "As", "As", "As", "Ga", "Ga", "Ga", "Ga", "Ga", "Sb", "Sb", "Sb", "Sb", "Sb", "Ga", "Ga", "Ga", "Ga", "Ga", "As", "Ga", "As", "As", "As", "As", "As", "Ta", "Ta", "Ta", "Ta", "Ta", "Ta", "Ta", "Ta", "Ta", "Ta", "Ta", "Ta", "Ta", "Ta", "Ta", "Ta", "Ta", "Ta", "Ta", "Ta", "Ta", "Ta", "Ta", "Ta", "Ta", "Ta", "Ta", "Ta", "Ta", "Ta", "Ta", "Ta", "Ta", "Ta", "Ta", "Ta", "Ta", "Ta", "Ta", "Ta", "Ta", "Ta", "Ta", "Ta", "Ta", "Ta", "Ta", "Ta"], "cartesian_positions_angstrom": [[-5.066, 7.473, -16.0], [-0.9, 5.37, -16.012], [-4.032, 4.347, -15.99], [-2.985, 11.646, -15.984], [2.232, 6.4, -15.973], [1.188, 9.558, -15.942], [-1.942, 8.526, -15.944], [0.13, 2.21, -15.919], [1.203, 4.286, -14.434], [3.219, 8.394, -14.359], [-4.03, 9.549, -14.33], [-1.976, 3.302, -14.377], [0.157, 7.492, -14.347], [-6.079, 5.405, -14.327], [-0.855, 10.623, -14.338], [-2.979, 6.444, -14.247], [-0.743, 5.294, -13.192], [-3.036, 11.739, -13.142], [-4.009, 4.335, -13.12], [-5.154, 7.552, -13.078], [-1.862, 8.532, -13.057], [-0.057, 2.126, -12.852], [2.091, 6.339, -12.698], [1.423, 9.419, -12.711], [-2.26, 6.464, -11.414], [-2.155, 10.295, -11.234], [-3.877, 2.055, -10.345], [0.223, 6.347, -10.3], [0.606, 2.108, -10.232], [-4.554, 10.368, -10.235], [-4.745, 6.3, -10.177], [4.187, 8.327, -8.712], [0.055, 4.238, -8.708], [-4.175, 4.197, -8.679], [0.036, 8.388, -8.654], [-4.319, 8.334, -8.552], [-6.265, 4.082, -7.287], [2.018, 4.204, -7.158], [2.116, 8.405, -7.277], [-2.063, 4.189, -7.342], [-2.11, 8.337, -7.332], [-2.096, 10.381, -5.903], [-6.271, 6.214, -5.907], [2.086, 6.326, -5.88], [-2.084, 2.128, -5.913], [-2.086, 6.265, -5.932], [-4.176, 2.088, -4.326], [-4.176, 6.264, -4.326], [-4.176, 10.439, -4.326], [0.0, 2.088, -4.326], [0.0, 6.264, -4.326], [-4.176, 4.176, -2.748], [-4.176, 8.351, -2.748], [0.0, 0.0, -2.748], [0.0, 4.176, -2.748], [0.0, 8.351, -2.748], [-6.264, 4.176, -1.374], [2.088, 4.176, -1.374], [2.088, 8.351, -1.374], [-2.088, 4.176, -1.374], [-2.088, 8.351, -1.374], [-2.088, 10.439, 0.0], [-6.264, 6.264, 0.0], [2.088, 6.264, 0.0], [-2.088, 2.088, 0.0], [-2.088, 6.264, 0.0], [-4.176, 2.088, 1.579], [-4.176, 6.264, 1.579], [-4.176, 10.439, 1.579], [0.0, 2.088, 1.579], [0.0, 6.264, 1.579], [-4.176, 4.176, 3.158], [-4.176, 8.351, 3.158], [0.0, 0.0, 3.158], [0.0, 4.176, 3.158], [0.0, 8.351, 3.158], [-6.264, 4.176, 4.531], [2.088, 4.176, 4.531], [2.088, 8.351, 4.531], [-2.088, 4.176, 4.531], [-2.088, 8.351, 4.531], [-2.045, 10.44, 5.952], [-6.306, 6.224, 5.892], [2.135, 6.291, 5.855], [-2.126, 2.104, 5.962], [-2.116, 6.271, 5.888], [0.039, 6.287, 7.404], [-4.181, 10.362, 7.495], [-0.021, 1.984, 7.541], [-4.21, 6.19, 7.455], [-4.183, 2.312, 7.68], [0.828, 4.171, 8.734], [-5.03, 8.296, 8.9], [0.076, 8.39, 8.978], [4.038, 8.202, 9.21], [-4.348, 4.421, 9.5], [1.793, 9.16, 10.835], [-4.337, 6.958, 10.867], [-0.328, 4.83, 10.899], [-2.239, 11.149, 10.832], [-1.426, 7.945, 10.912], [2.838, 5.993, 10.954], [-7.447, 5.994, 11.013], [3.956, 8.066, 11.965], [0.778, 6.984, 12.101], [-5.354, 4.848, 12.1], [-3.388, 9.133, 12.111], [1.853, 3.872, 12.167], [-2.328, 5.819, 12.173], [-1.31, 2.775, 12.185], [-0.24, 10.125, 12.203], [-4.389, 6.988, 13.74], [-1.297, 8.007, 13.765], [-2.32, 11.156, 13.752], [-0.224, 4.875, 13.787], [-3.363, 3.817, 13.785], [1.851, 9.048, 13.764], [0.841, 1.766, 13.803], [2.896, 5.952, 13.778], [0.8, 6.982, 15.39], [1.877, 3.856, 15.43], [-3.366, 9.074, 15.403], [-2.312, 5.928, 15.423], [-1.264, 2.781, 15.395], [3.957, 8.019, 15.398], [-5.44, 4.884, 15.403], [-0.244, 10.085, 15.413], [-1.28, 8.025, 17.088], [-0.232, 4.889, 17.084], [2.902, 5.949, 17.052], [-4.403, 6.981, 17.06], [-3.358, 3.841, 17.107], [1.865, 9.07, 17.074], [0.818, 1.755, 17.066], [-2.317, 11.163, 17.057], [-3.365, 9.088, 18.7], [-2.322, 5.948, 18.698], [0.812, 6.983, 18.721], [1.87, 3.849, 18.692], [-5.448, 4.899, 18.711], [-0.233, 10.117, 18.69], [-1.272, 2.796, 18.698], [3.951, 8.018, 18.695], [2.911, 5.954, 20.354], [-4.394, 6.994, 20.392], [-1.27, 8.039, 20.373], [-0.231, 4.874, 20.361], [0.803, 1.767, 20.378], [-2.32, 11.165, 20.398], [-3.356, 3.832, 20.363], [1.845, 9.066, 20.36]]}}], "notes_on_the_results": {"notes": ["in cell 1 the two interfaces together are rich in the semiconductor's anions, as the search could choose among a face's endings and add atoms; a real contact with fewer to draw on could have another barrier", "the search could add or remove atoms at the chemical potentials given, as if from a reservoir, and the interface energy includes what that gained; had the two crystals been their only source, with pure elements left over or the alloy's proportions shifted, the same cells would give 0.39 J/m², or less if those elements reacted in turn", "along (001) this ordered alloy is a stack of pure planes, and the search tried only three of each face's four endings, so which parent compound's layer meets the contact, and a surplus of up to a plane, may come from that limit or from only a slight preference"]}, "run_times": ["structure search with the learned potential PET-MAD, 7 runs (84 to 164 atoms): 383 to 1,033 s each on 16 vCPUs (AMD EPYC).", "r²SCAN relaxation in our DFT code (151 atoms): 927 s on 16 vCPUs (AMD EPYC).", "r²SCAN single point in our DFT code (151 atoms): 694 s on 60 vCPUs (AMD EPYC)."]}